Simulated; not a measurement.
{"series": "Grain boundaries in Hf (hcp): symmetric tilt about [1-100]", "what_changes": "the tilt angle, which is 0° on (0001)", "about": "These values are gathered from the members' own records, and the series may have further members that aren't given here. A pair of members is compared in the methods that have both. The methods disagree on it if two put it in opposite orders, each by more than any stated margin, and it's otherwise too close to tell if one is within that margin. Signs are counted likewise. A percentage is null where the mean size is within the margin. Agreement between methods doesn't show that they're right.", "quantities": [{"quantity": "the boundary's energy, in J/m²", "methods_and_checks": ["DFT at 0 K in the DFT code, on the lowest form that a search with potentials found, but for any that was set aside. r²SCAN relaxed it, and PBEsol and RPBE are single points, scaled to their own bulk volumes. The parted faces keep the boundary's repeat, with no larger reconstruction, and may keep part of the boundary. This sort missed its lab check, of clean boundaries in metals. The median of three of our higher-energy boundaries stood for a polycrystal. The energies were measured hot, and ours are at 0 K. Works of separation are unchecked."], "members": [{"member": "49°, (11-27)[1-100] symmetric tilt boundary", "note": "The grains are distorted even in their middles (an atom's neighbours lie up to 0.15 Å from their places), so the two boundaries interact. ", "r²SCAN": 0.978, "PBEsol": 0.907, "RPBE": 0.897}, {"member": "56°, (11-26)[1-100] symmetric tilt boundary", "note": "Few or none of the search's random starts led straight to this form, so a lower one may well exist.", "r²SCAN": 0.883, "PBEsol": 0.81, "RPBE": 0.796}, {"member": "65°, (11-25)[1-100] symmetric tilt boundary", "note": "Few or none of the search's random starts led straight to this form, so a lower one may well exist. The grains are distorted even in their middles (an atom's neighbours lie up to 0.17 Å from their places), so the two boundaries interact. ", "r²SCAN": 0.902, "PBEsol": 0.851, "RPBE": 0.839}, {"member": "77°, (11-24)[1-100] symmetric tilt boundary", "note": "A lower candidate was set aside, since its grains had distorted to their middles or its relaxation hadn't ended. With all its atoms free, the cleaved cell's thin grains or its second boundary changed, and r²SCAN's work of separation was 3.57 J/m². So the half of it around that boundary was held, which can leave the work a few per cent high. The grains are distorted even in their middles (an atom's neighbours lie up to 0.23 Å from their places), so the two boundaries interact. 78% of the cell's atoms fit neither grain, so this is a wide layer, perhaps of another phase, whose energy needn't be a sharp boundary's and may depend on the cell.", "r²SCAN": 0.622, "PBEsol": 0.63, "RPBE": 0.626}, {"member": "93°, (11-23)[1-100] symmetric tilt boundary", "note": "52% of the cell's atoms fit neither grain, so this is a wide layer, perhaps of another phase, whose energy needn't be a sharp boundary's and may depend on the cell.", "r²SCAN": 0.938, "PBEsol": 0.903, "RPBE": 0.877}, {"member": "103°, (22-45)[1-100] symmetric tilt boundary", "note": "The grains are distorted even in their middles (an atom's neighbours lie up to 0.17 Å from their places), so the two boundaries interact. 56% of the cell's atoms fit neither grain, so this is a wide layer, perhaps of another phase, whose energy needn't be a sharp boundary's and may depend on the cell.", "r²SCAN": 0.903, "PBEsol": 0.867, "RPBE": 0.86}, {"member": "115°, (11-22)[1-100] symmetric tilt boundary", "note": "60% of the cell's atoms fit neither grain, so this is a wide layer, perhaps of another phase, whose energy needn't be a sharp boundary's and may depend on the cell.", "r²SCAN": 0.387, "PBEsol": 0.379, "RPBE": 0.394}, {"member": "129°, (22-43)[1-100] symmetric tilt boundary", "r²SCAN": 0.876, "PBEsol": 0.822, "RPBE": 0.81}, {"member": "145°, (11-21)[1-100] symmetric tilt boundary", "r²SCAN": 0.418, "PBEsol": 0.362, "RPBE": 0.38}, {"member": "162°, (22-41)[1-100] symmetric tilt boundary", "note": "With all its atoms free, the cleaved cell's thin grains or its second boundary changed, and r²SCAN's work of separation was 2.62 J/m². So the half of it around that boundary was held, which can leave the work a few per cent high. The grains are distorted even in their middles (an atom's neighbours lie up to 0.18 Å from their places), so the two boundaries interact. ", "r²SCAN": 0.753, "PBEsol": 0.693, "RPBE": 0.681}], "agreement": {"margin": 0.02, "all methods": {"on_each_member's_sign": {"agree": 10, "disagree": 0}, "on_each_pair's_order": {"agree": 38, "disagree": 0, "too_close_to_tell": 7}}, "PBEsol against r²SCAN": {"on_each_member's_sign": {"agree": 10, "disagree": 0}, "on_each_pair's_order": {"agree": 39, "disagree": 0, "too_close_to_tell": 6}, "mean_difference": -0.0436, "mean_absolute_difference_as_percent_of_the_mean_size": 5.9, "mean_absolute_difference_in_changes_between_members_as_percent_of_their_mean_size": 12.6}, "RPBE against r²SCAN": {"on_each_member's_sign": {"agree": 10, "disagree": 0}, "on_each_pair's_order": {"agree": 38, "disagree": 0, "too_close_to_tell": 7}, "mean_difference": -0.05, "mean_absolute_difference_as_percent_of_the_mean_size": 6.8, "mean_absolute_difference_in_changes_between_members_as_percent_of_their_mean_size": 15.5}}}, {"quantity": "the work of separation, in J/m²", "methods_and_checks": ["DFT at 0 K in the DFT code, on the lowest form that a search with potentials found, but for any that was set aside. r²SCAN relaxed it, and PBEsol and RPBE are single points, scaled to their own bulk volumes. The parted faces keep the boundary's repeat, with no larger reconstruction, and may keep part of the boundary. This sort missed its lab check, of clean boundaries in metals. The median of three of our higher-energy boundaries stood for a polycrystal. The energies were measured hot, and ours are at 0 K. Works of separation are unchecked."], "members": [{"member": "49°, (11-27)[1-100] symmetric tilt boundary", "note": "The grains are distorted even in their middles (an atom's neighbours lie up to 0.15 Å from their places), so the two boundaries interact. ", "r²SCAN": 3.32, "PBEsol": 3.37, "RPBE": 2.74}, {"member": "56°, (11-26)[1-100] symmetric tilt boundary", "note": "Few or none of the search's random starts led straight to this form, so a lower one may well exist.", "r²SCAN": 3.47, "PBEsol": 3.52, "RPBE": 2.9}, {"member": "65°, (11-25)[1-100] symmetric tilt boundary", "note": "Few or none of the search's random starts led straight to this form, so a lower one may well exist. The grains are distorted even in their middles (an atom's neighbours lie up to 0.17 Å from their places), so the two boundaries interact. ", "r²SCAN": 3.52, "PBEsol": 3.55, "RPBE": 2.92}, {"member": "77°, (11-24)[1-100] symmetric tilt boundary", "note": "A lower candidate was set aside, since its grains had distorted to their middles or its relaxation hadn't ended. With all its atoms free, the cleaved cell's thin grains or its second boundary changed, and r²SCAN's work of separation was 3.57 J/m². So the half of it around that boundary was held, which can leave the work a few per cent high. The grains are distorted even in their middles (an atom's neighbours lie up to 0.23 Å from their places), so the two boundaries interact. 78% of the cell's atoms fit neither grain, so this is a wide layer, perhaps of another phase, whose energy needn't be a sharp boundary's and may depend on the cell.", "r²SCAN": 3.84, "PBEsol": 3.82, "RPBE": 3.19}, {"member": "93°, (11-23)[1-100] symmetric tilt boundary", "note": "52% of the cell's atoms fit neither grain, so this is a wide layer, perhaps of another phase, whose energy needn't be a sharp boundary's and may depend on the cell.", "r²SCAN": 3.45, "PBEsol": 3.45, "RPBE": 2.85}, {"member": "103°, (22-45)[1-100] symmetric tilt boundary", "note": "The grains are distorted even in their middles (an atom's neighbours lie up to 0.17 Å from their places), so the two boundaries interact. 56% of the cell's atoms fit neither grain, so this is a wide layer, perhaps of another phase, whose energy needn't be a sharp boundary's and may depend on the cell.", "r²SCAN": 3.47, "PBEsol": 3.47, "RPBE": 2.86}, {"member": "115°, (11-22)[1-100] symmetric tilt boundary", "note": "60% of the cell's atoms fit neither grain, so this is a wide layer, perhaps of another phase, whose energy needn't be a sharp boundary's and may depend on the cell.", "r²SCAN": 3.9, "PBEsol": 3.91, "RPBE": 3.29}, {"member": "129°, (22-43)[1-100] symmetric tilt boundary", "r²SCAN": 3.41, "PBEsol": 3.45, "RPBE": 2.86}, {"member": "145°, (11-21)[1-100] symmetric tilt boundary", "r²SCAN": 3.79, "PBEsol": 3.87, "RPBE": 3.23}, {"member": "162°, (22-41)[1-100] symmetric tilt boundary", "note": "With all its atoms free, the cleaved cell's thin grains or its second boundary changed, and r²SCAN's work of separation was 2.62 J/m². So the half of it around that boundary was held, which can leave the work a few per cent high. The grains are distorted even in their middles (an atom's neighbours lie up to 0.18 Å from their places), so the two boundaries interact. ", "r²SCAN": 3.42, "PBEsol": 3.54, "RPBE": 2.92}], "agreement": {"margin": 0.04, "all methods": {"on_each_member's_sign": {"agree": 10, "disagree": 0}, "on_each_pair's_order": {"agree": 31, "disagree": 2, "too_close_to_tell": 12}}, "PBEsol against r²SCAN": {"on_each_member's_sign": {"agree": 10, "disagree": 0}, "on_each_pair's_order": {"agree": 32, "disagree": 2, "too_close_to_tell": 11}, "mean_difference": 0.036, "mean_absolute_difference_as_percent_of_the_mean_size": 1.1, "mean_absolute_difference_in_changes_between_members_as_percent_of_their_mean_size": 21.4}, "RPBE against r²SCAN": {"on_each_member's_sign": {"agree": 10, "disagree": 0}, "on_each_pair's_order": {"agree": 32, "disagree": 1, "too_close_to_tell": 12}, "mean_difference": -0.583, "mean_absolute_difference_as_percent_of_the_mean_size": 16.4, "mean_absolute_difference_in_changes_between_members_as_percent_of_their_mean_size": 20.7}}}, {"quantity": "the excess volume, in Å³/Å²", "methods_and_checks": ["DFT at 0 K in the DFT code, on the lowest form that a search with potentials found, but for any that was set aside. r²SCAN relaxed it, and PBEsol and RPBE are single points, scaled to their own bulk volumes. The parted faces keep the boundary's repeat, with no larger reconstruction, and may keep part of the boundary. This sort missed its lab check, of clean boundaries in metals. The median of three of our higher-energy boundaries stood for a polycrystal. The energies were measured hot, and ours are at 0 K. Works of separation are unchecked."], "members": [{"member": "49°, (11-27)[1-100] symmetric tilt boundary", "note": "The grains are distorted even in their middles (an atom's neighbours lie up to 0.15 Å from their places), so the two boundaries interact. ", "r²SCAN": 0.14}, {"member": "56°, (11-26)[1-100] symmetric tilt boundary", "note": "Few or none of the search's random starts led straight to this form, so a lower one may well exist.", "r²SCAN": 0.19}, {"member": "65°, (11-25)[1-100] symmetric tilt boundary", "note": "Few or none of the search's random starts led straight to this form, so a lower one may well exist. The grains are distorted even in their middles (an atom's neighbours lie up to 0.17 Å from their places), so the two boundaries interact. ", "r²SCAN": 0.15}, {"member": "77°, (11-24)[1-100] symmetric tilt boundary", "note": "A lower candidate was set aside, since its grains had distorted to their middles or its relaxation hadn't ended. With all its atoms free, the cleaved cell's thin grains or its second boundary changed, and r²SCAN's work of separation was 3.57 J/m². So the half of it around that boundary was held, which can leave the work a few per cent high. The grains are distorted even in their middles (an atom's neighbours lie up to 0.23 Å from their places), so the two boundaries interact. 78% of the cell's atoms fit neither grain, so this is a wide layer, perhaps of another phase, whose energy needn't be a sharp boundary's and may depend on the cell.", "r²SCAN": 0.14}, {"member": "93°, (11-23)[1-100] symmetric tilt boundary", "note": "52% of the cell's atoms fit neither grain, so this is a wide layer, perhaps of another phase, whose energy needn't be a sharp boundary's and may depend on the cell.", "r²SCAN": 0.2}, {"member": "103°, (22-45)[1-100] symmetric tilt boundary", "note": "The grains are distorted even in their middles (an atom's neighbours lie up to 0.17 Å from their places), so the two boundaries interact. 56% of the cell's atoms fit neither grain, so this is a wide layer, perhaps of another phase, whose energy needn't be a sharp boundary's and may depend on the cell.", "r²SCAN": 0.07}, {"member": "115°, (11-22)[1-100] symmetric tilt boundary", "note": "60% of the cell's atoms fit neither grain, so this is a wide layer, perhaps of another phase, whose energy needn't be a sharp boundary's and may depend on the cell.", "r²SCAN": 0.09}, {"member": "129°, (22-43)[1-100] symmetric tilt boundary", "r²SCAN": 0.16}, {"member": "145°, (11-21)[1-100] symmetric tilt boundary", "r²SCAN": -0.04}, {"member": "162°, (22-41)[1-100] symmetric tilt boundary", "note": "With all its atoms free, the cleaved cell's thin grains or its second boundary changed, and r²SCAN's work of separation was 2.62 J/m². So the half of it around that boundary was held, which can leave the work a few per cent high. The grains are distorted even in their middles (an atom's neighbours lie up to 0.18 Å from their places), so the two boundaries interact. ", "r²SCAN": 0.1}]}]}